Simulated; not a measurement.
{"formula": "VS3O9", "space_group": "Cc", "property": "lattice thermal conductivity", "of": {"temperature_K": 300}, "method": {"name": "the phonons' Boltzmann equation with three-phonon, four-phonon and isotope scattering but none by spins, and wave-like tunnelling between branches, on forces from r²SCAN+U", "program": "The DFT code, phono3py 4.13 and FourPhonon 1.3, with our own scripts for the force constants", "known_error": "In our tests near 300 K, some in PBEsol, crystals that were too anharmonic for this method or had imaginary modes came out at 0.3 to 4 times the measured value."}, "notes": ["The crystal is taken as perfectly ordered, and any mixing of its elements on one kind of site, as in a solid solution, would usually lower the conductivity, and greatly if their masses differ widely.", "An element's sites are numbered in the order in which the structure lists them.", "Wavevectors q are in the reciprocal axes of the conventional cell.", "The remaining notes are on the crystal's structure and ground state.", "In our tests on oxides, the gap in r²SCAN with a U missed measured ones by 0.5 eV on average, and was about as often too wide as too narrow.", "r²SCAN+U can choose the wrong magnetic order, or give one to a crystal that really has none."], "caution": "Some of these results are doubtful; see the notes after them.", "values": {"conductivity_W_per_m_K": null}, "structure": {"cell": {"a": 13.334, "b": 6.692, "c": 9.607, "beta": 123.07}, "sites": [["V", "4a", 0, 0.2041, 0], ["S", "4a", 0.0455, 0.3383, 0.69], ["S", "4a", 0.2701, 0.0141, 0.7723], ["S", "4a", 0.3598, 0.3688, 0.7019], ["O", "4a", 0.0391, 0.3175, 0.8369], ["O", "4a", 0.0508, 0.4529, 0.1471], ["O", "4a", 0.1562, 0.0227, 0.1167], ["O", "4a", 0.2646, 0.1447, 0.8861], ["O", "4a", 0.2402, 0.4299, 0.5831], ["O", "4a", 0.3333, 0.1731, 0.3425], ["O", "4a", 0.3556, 0.123, 0.7208], ["O", "4a", 0.4132, 0.4431, 0.8709], ["O", "4a", 0.4462, 0.388, 0.6548]], "relaxed_in": "r²SCAN+U (U = 1 eV on V)", "starting_structure": "a calculated one from the Alexandria database"}, "ground_state": {"method": "r²SCAN+U", "program": "dft", "energy_above_hull_meV_per_atom": 89, "magnetic_order": "antiferromagnetic"}, "notes_on_the_results": {"notes": ["The conductivity isn't settled, since the calculation gives its phonons a mean width of 29.5% of their frequencies, counting none as over 100%, which is too wide for the method, whose limit is 8%. That width may be the method's error, since the crystal has stiff bonds, with phonons up to 1375 cm⁻¹, and where such bonds swing, as in a molecular ion, this method can overstate four-phonon scattering. Without four-phonon scattering, whose calculated rates are unsure once they are so high, the mean width would be 5.0%. The fitted force constants give no imaginary phonon.", "The solution itself came to 0.81 W/(m K), as a mean over directions. That and the figures below may be far off, and count as no values. In our tests, crystals that were too anharmonic mostly came out at 0.4 to 0.9 times their measured conductivities, but CuI at 4 times. The force constants were fitted to the forces in 70 randomly displaced supercells, with Born charges found by perturbation theory with PBEsol+U, on the crystal as relaxed in that, with a U of 2.4 eV on V.", "By direction, the solution came to 0.78 W/(m K) along a, 0.83 along b and 0.86 along c, and its principal values are 0.72, 0.83 and 0.86. The lowest lies 6° from the normal to b and c.", "The forces are those of the antiferromagnetic state that was calculated, at 0 K. Its spins then have less symmetry than the crystal, so the fit averages the force constants over their domains, and misses the harmonic forces by 1.0%. Heat that the spins carry is left out, and so is their scattering of phonons. That scattering would lower the lattice's part, above all where the spins are disordered. In our test at 300 K, MnF₂, MnO and MnTe, and NiO and Fe₂O₃ with a U, came out at 0.7 to 1.4 times their measured conductivities, but Cr₂O₃ at 3.4 times.", "The heat capacity is 1.98 MJ/(m³ K). In displacements as large as classical thermal motion's, the cubic forces are 15% of the harmonic ones. The strongest bonds set that figure, which says little of a loosely held atom. Over all the modes, most of which carry little heat, the phonons' widths are on average 29.5% of their frequencies, and would be 5.0% without four-phonon scattering. Four-phonon collisions make 63% of the scattering of those that carry the heat.", "Half of the heat is carried by phonons below 102 cm⁻¹, and nine tenths below 378, in a spectrum that reaches 1375 and whose widest gap runs from 730 to 975. Half is carried by free paths of over 0.29 nm, in modes that hold 5.1% of the heat capacity. Half is carried by phonons that are faster than 1.2 km/s, and half by those that live longer than 0.29 ps. These medians follow whichever modes still carry the heat, so more scattering can raise them.", "By frequency, in steps of 100 cm⁻¹ from zero, the shares of the heat are 50, 15, 19, 8, 1 and 4%, with 5% above 600. By branch, counted from the lowest at each wavevector, the first 6 carry 10, 19, 6, 3, 3 and 3%, and the other 72 together 56%.", "These are the 8 modes with the largest shares of the heat on this mesh of 210 wavevectors, each with its number of equivalent wavevectors, its frequency, speed and lifetime, and their joint share: branch 2 at q = (1/3, 0, −1/5), ×2, 24 cm⁻¹, 2.6 km/s, 1.8 ps, 4.6%; branch 2 at q = (1/3, 1/7, 0), ×4, 30 cm⁻¹, 2.5 km/s, 0.88 ps, 3.0%; branch 1 at q = (1/3, 0, 0), ×2, 20 cm⁻¹, 1.9 km/s, 2.0 ps, 2.5%; branch 2 at q = (0, 1/7, 0), ×2, 21 cm⁻¹, 2.9 km/s, 0.93 ps, 2.2%; branch 3 at q = (1/3, 0, −1/5), ×2, 39 cm⁻¹, 3.9 km/s, 0.35 ps, 1.9%; branch 3 at q = (0, 0, 1/5), ×2, 31 cm⁻¹, 3.7 km/s, 0.36 ps, 1.7%; branch 1 at q = (1/3, 0, −1/5), ×2, 22 cm⁻¹, 2.4 km/s, 0.73 ps, 1.5%; branch 7 at q = (1/3, 2/7, −1/5), ×4, 79 cm⁻¹, 2.0 km/s, 0.56 ps, 1.0%. The modes nearest Γ also stand for the longer waves that the mesh misses, so their shares, and those of the lowest frequencies, depend on the mesh. The four-phonon rates are sampled at random, so the lifetime and share of a mode that is scattered mostly that way can be far off.", "It would be 40% higher without four-phonon scattering, the same with one isotope of each element, and the same by relaxation times, which treat every collision as resisting the flow. Tunnelling between modes gives 92% of it, or 0.74 W/(m K), which is left out of the shares of the heat above. In grains of 100 nm, whose walls scatter every phonon, it is 0.80 W/(m K), or 99% as much. That includes 0.74 W/(m K) of tunnelling, which was calculated again with the walls' scattering added to the modes' widths. Of the heat in those grains, tunnelling aside, half is carried below 106 cm⁻¹ and nine tenths below 378, and the lowest three branches carry 34%. With tunnelling, the conductivity within such a grain is 0.78 W/(m K) along a, 0.83 along b and 0.86 along c. Tunnelling isn't calculated again for the mean values without four-phonon scattering and with one isotope of each element, but is held at 0.74 W/(m K).", "By the fitted force constants, the lowest optical mode at Γ is 43 cm⁻¹, with 73% of its kinetic energy on O (22% on O5 and 15% on O2) and 22% on S (14% on S1); and the lowest mode of the waves that double the cell, at q = (0, 0, 1/2), is 22 cm⁻¹, with 69% of its kinetic energy on O (22% on O5 and 12% on O9) and 22% on S. Under 40 cm⁻¹ the fit can be off by tens of cm⁻¹, and can hide a weak instability. A mode can be low because its atoms are heavy, so these shares needn't show which atom is held most loosely.", "At 300 K its phonons are strongly damped. Heat then also shifts their frequencies, which is left out, and can change the value by a third or more. The widths and the four-phonon share may be too high, and the conductivity too low, since the crystal has stiff bonds, with phonons up to 1375 cm⁻¹, and where such bonds swing, as in a molecular ion, this method can overstate four-phonon scattering.", "A separate calculation of its harmonic spectrum, by frozen waves, found no imaginary mode at its own wavevectors."]}, "run_times": {"this_property": ["Drawing of randomly displaced supercells: 12 s on 4 vCPUs (AMD EPYC).", "r²SCAN+U single point, 74 runs (spin-polarised): from 41 s (156 atoms, 4 k-points) to 15 min (260 atoms, 2×2×2 k-mesh) on 16 vCPUs, summing to 4.2 h.", "PBEsol+U single point, 2 runs (52 atoms, spin-polarised): 32 s (60 k-points) and 40 s (18 k-points) on 16 vCPUs.", "PBEsol+U relaxation (52 atoms, 18 k-points, spin-polarised, 11 steps): 92 s on 16 vCPUs (Intel Xeon).", "PBEsol+U single point with band energies, 2 runs (52 atoms, 60 k-points, spin-polarised): 2.8 min (bands at 60 k-points) and 4.2 min (bands at 77 k-points) on 16 vCPUs (Intel Xeon).", "PBEsol+U DFPT permittivity and Born charges with their ground state (52 atoms, 40 k-points, further k-points of its own for the field's response, spin-polarised): 3.0 min on 16 vCPUs (AMD EPYC).", "phono3py and FourPhonon, phonon Boltzmann transport with three-phonon scattering and randomly sampled four-phonon processes, after a fit of force constants to given forces (26 atoms, 210 three-phonon q-points): 15 min on 16 vCPUs (Intel Xeon).", "Together these used 74 vCPU-hours."]}}